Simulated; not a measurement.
{"formula": "Cs2Cu2CrTe4", "space_group": "C2/m", "property": "relaxed structure and formation energy", "method": {"name": "r²SCAN+rVV10", "program": "dft"}, "notes": ["A learned potential took the relaxation's first steps, and DFT finished it. No distortion of lower symmetry was looked for, except any that an order of spins or orbitals brings, so the crystal may be unstable against one.", "The values with spin–orbit coupling rest on a further run, with no atom moved and the spins started along c. All the others leave it out.", "The hull is built from a list of measured and predicted phases of these elements, in the same method. Most of those were relaxed by a learned potential and then loosely by DFT, which in a few left the potential's cell as it was.", "In our tests the cohesive energies of 22 transition metals missed by 0.4 eV per atom on average, and a compound carries its elements' errors in proportion.", "The states at the Fermi level are averaged over about 0.1 eV.", "A label such as Te1 counts that element's sites, in the structure's order.", "The formation energy is relative to bcc Cs, fcc Cu, antiferromagnetic bcc Cr and trigonal Te.", "Our list of phases has no other structure of this formula, so none was compared.", "r²SCAN+rVV10 can give a metal moments that are too large, or that the real one lacks, and can choose the wrong order."], "caution": "Some of these results are doubtful; see the notes after them.", "values": {"formation_energy_eV_per_atom": -0.646, "energy_above_hull_meV_per_atom": 9, "cohesive_energy_eV_per_atom": 3.27, "band_gap_eV": 0.0, "states_at_fermi_level_per_eV_per_atom": 0.3, "unenhanced_sommerfeld_coefficient_mJ_per_K2_per_mol_of_atoms": 0.7, "density_g_per_cm3": 5.94, "volume_Å3_per_atom": 29.69, "magnetic_order": "ferromagnetic", "kind_of_order_is_decided_in_this_method": false, "net_moment_μB_per_formula_unit": 2.86, "formation_energy_with_spin_orbit_eV_per_atom": -0.644, "band_gap_with_spin_orbit_eV": 0.0, "states_at_fermi_level_with_spin_orbit_per_eV_per_atom": 0.31, "dimensions_of_bonding": 3, "is_polar": false, "nearest_neighbours_Å": {"Cu–Te": 2.6, "Cr–Te": 2.78, "Cs–Te": 3.73}, "neighbours": {"Cs": "7 Te at 3.73 to 3.91 Å and 1 Cs at 3.91 Å", "Cu": "4 Te (3 at 2.60 and 1 at 2.66 Å) and 2 Cu at 2.64 Å [CuTe₄ tetrahedron, angles 97 to 119°]", "Cr": "6 Te (4 at 2.78 and 2 at 2.81 Å) [CrTe₆ octahedron, angles 85 to 95°]", "Te1": "3 Cu at 2.60 Å, 1 Cr at 2.81 Å and 3 Cs (2 at 3.73 and 1 at 3.81 Å)", "Te2": "1 Cu at 2.66 Å, 2 Cr at 2.78 Å and 4 Cs (2 at 3.74 and 2 at 3.91 Å)"}, "shortest_distances_of_other_pairs_Å": {"Cu–Cr": 3.71}, "lowest_mixture_of_other_formulas": [{"formula": "CsCu2Te2", "space_group": "I4/mmm", "share_of_atoms": 0.37, "formation_energy_eV_per_atom": -0.524, "structure_is_from": "OQMD"}, {"formula": "CsCr3Te5", "space_group": "C2/m", "share_of_atoms": 0.333, "formation_energy_eV_per_atom": -0.646, "structure_is_by_analogy": true}, {"formula": "CsCuTe", "space_group": "C2/m", "share_of_atoms": 0.222, "formation_energy_eV_per_atom": -0.738, "structure_is_from": "OQMD"}, {"formula": "Cs2Te2", "space_group": "Pbam", "share_of_atoms": 0.074, "formation_energy_eV_per_atom": -1.103, "structure_is_from": "the Materials Project"}], "energy_above_that_mixture_meV_per_atom": 9}, "structure": {"cell": {"a": 15.635, "b": 4.11, "c": 8.76, "beta": 108.32}, "sites": [["Cs", "4i", 0.1315, 0, 0.5583], ["Cu", "4i", 0.3049, 0, 0.0125], ["Cr", "2a", 0, 0, 0], ["Te", "4i", 0.1858, 0, 0.164], ["Te", "4i", 0.4764, 0, 0.1965]], "relaxed_in": "r²SCAN+rVV10", "before_relaxation": {"source": "a calculated one from the Alexandria database", "space_group": "C2/m", "cell": {"a": 15.839, "b": 4.174, "c": 8.842, "beta": 108.24}, "sites": [["Cs", "4i", 0.1327, 0, 0.5637], ["Cu", "4i", 0.3047, 0, 0.0131], ["Cr", "2a", 0, 0, 0], ["Te", "4i", 0.1836, 0, 0.1617], ["Te", "4i", 0.4771, 0, 0.1932]]}}, "notes_on_the_results": {"notes": ["Another state ties with parallel spins, which are shown by convention.", "Through its 4 Te, Cu shares edges with 2 Cu and 2 Cr, and corners with 2 Cu (Cu–Te–Cu 104°) and 1 Cr. Through its 6 Te, Cr shares edges with 4 Cu and 2 Cr, and corners with 2 Cu. That count leaves out Cs.", "The magnetic order is undecided, since the lowest states are too close to rank with confidence.", "Its electrons could fill whole bands, but these overlap the next by at least 1.40 eV."], "on_the_method": {"known_error": "On compounds with a large volume per atom in our tests, it missed measured formation enthalpies by 0.06 eV per atom and volumes by 1.7% on average. Its competing phases and elements may have used any of our builds. Put on one zero, their energies agreed within 0.13 meV per atom in nine of ten, but about one magnetic run in fifty ended in another state."}}, "run_times": {"relaxation_and_ground_state": ["The learned potential PET-OMat, first guess at the structure, which DFT may not use (9 atoms): 9 s on 4 vCPUs (AMD EPYC).", "r²SCAN+rVV10 single point (9 atoms, 36 k-points, spin-polarised): 37 s on 4 vCPUs (Intel Xeon).", "r²SCAN+rVV10 single point, 16 runs (spin-polarised): from 8 s (9 atoms, 144 k-points, light settings) to 1.9 min (36 atoms, 36 k-points, light settings) on 16 vCPUs, summing to 8.7 min.", "r²SCAN+rVV10 relaxation (9 atoms, 144 k-points, spin-polarised, 5 steps): 38 s on 16 vCPUs (Intel Xeon).", "r²SCAN+rVV10 single point with band energies (9 atoms, 432 k-points, bands at 239 k-points, spin-polarised): 69 s on 16 vCPUs (Intel Xeon).", "r²SCAN+rVV10 single point with density of states (9 atoms, 80 k-points, 640-point k-mesh for the density of states, spin-polarised): 21 s on 16 vCPUs (Intel Xeon).", "r²SCAN+rVV10+SOC single point with density of states (9 atoms, 80 k-points, 640-point k-mesh for the density of states): 43 s on 16 vCPUs (AMD EPYC).", "Together these used 3.1 vCPU-hours."]}}